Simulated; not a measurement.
{"material": "amorphous Al₀.₈Si₀.₂O₀.₉₇N₀.₄₂ on 4H-SiC", "family": "amorphous insulators on GaN and silicon carbide", "design": {"channel": "4H-SiC", "host": "Al", "guest": "Si", "share": 0.2, "nitrogen": 0.3}, "what": "one cell of amorphous Al₀.₈Si₀.₂O₀.₉₇N₀.₄₂", "formula": "Al42N22O52Si11", "method": "Quenched from the melt with the learned potential PET-MAD, which also gave the vibrations, and relaxed with its cell in r²SCAN (our DFT code). The gap with vibrations is from one snapshot, so its difference from the gap at rest is noisy. A gap is at Γ. It passes over one filled level for every 20 anions, and up to as many empty ones that are spread over fewer than ten atoms. Our DFT code is version 0.2.0, and VASP is version 6.6.1, in our patched build r10. PET-MAD gives forces in two ways, as the gradient of its energy and by a quicker direct prediction, which needn't agree with it. This cell was quenched with the gradient, and the glasses in the method's own check against measurements with the direct forces. The optical permittivity is from r²SCAN in VASP.", "check_against_measurements": {"summary": "Barriers for holes were compared with 18 photoemission values from three groups, mostly of simple oxides on GaN. A change of insulator within one group's values was 0.63 eV off, against 1.03 eV for predicting no change, but among the metal oxides alone it was hardly better than predicting no change. Barriers for electrons failed the same check (1.6 eV off, no better than no change), and oxynitrides, the interface's own dipole and the other properties are unchecked.", "properties": {"barrier for holes": {"bar": "missed, with an error in a change of 0.63 eV, where 0.5 was allowed and predicting no change gives 1.03", "least_change_taken_as_resolved": "0.65 eV"}}, "failed": {"barrier for electrons": "an error in a change of 1.63 eV, against a bar of 0.50 and 1.60 for predicting no change"}}, "known_limit": "Against 12 measured cases on GaN and SiC, ten of this method's conduction edges were within about 0.8 eV, as often high as low. MgO's was about 3 eV too low, and that of an oxide of Al and Ti 1.5 eV too high. So a change in the barrier for electrons between insulators was no better than predicting none.", "caveats": ["By our own rule, a cell is partly crystallised if its cations' strongest Bragg peak is over half a perfect crystal's. Glassy ones have 0.15 to 0.4 of it, and some lie between.", "The hybrid's gaps of these glasses can miss those of real films by about 2 eV either way. Silica's is 9.9 eV against a measured 8.9 (Afanas'ev and Stesmans, 2000), and MgO's barriers on GaN are 2.3 eV for holes and 0.1 for electrons, against a measured 1.2 and 2.8 (Supardan and colleagues, 2019)."], "quench_ps": 13.8, "partly_crystallised": false, "density_g_cm3": 2.87, "optical_permittivity_zz": 3.002, "gap_ev": {"r2scan": 3.658, "hse06": 4.548, "dielectric_dependent_pbe0": 6.022, "dielectric_dependent_pbe0_with_vibrations": 5.785}, "cations": {"Al": {"anions_around": 4.286, "median_bond_angstrom": 1.827}, "Si": {"anions_around": 4.0, "median_bond_angstrom": 1.681}}, "largest_force_left_ev_angstrom": 0.047, "structure_from_learned_potential": {"lattice_angstrom": [[11.418, 0.0, 0.0], [0.0, 11.418, 0.0], [0.0, 0.0, 11.418]], "sites_fractional": [["O", 0.6342, 0.8596, 0.7631], ["Si", 0.2569, 0.5071, 0.348], ["O", 0.6752, 0.1969, 0.4809], ["Al", 0.8863, 0.9916, 0.2431], ["O", 0.2028, 0.1988, 0.7759], ["O", 0.565, 0.0653, 0.6933], ["O", 0.7975, 0.1064, 0.0516], ["O", 0.4319, 0.1668, 0.8712], ["Al", 0.4735, 0.7105, 0.0547], ["Al", 0.7305, 0.3738, 0.7859], ["O", 0.6931, 0.7202, 0.3447], ["O", 0.3909, 0.2784, 0.1191], ["O", 0.887, 0.4017, 0.8323], ["N", 0.4128, 0.1908, 0.3693], ["Si", 0.6556, 0.96, 0.6689], ["O", 0.1438, 0.8082, 0.1907], ["Al", 0.3713, 0.6569, 0.5866], ["N", 0.0045, 0.0364, 0.1565], ["Al", 0.823, 0.7867, 0.2923], ["Al", 0.339, 0.1947, 0.5213], ["Al", 0.8804, 0.5578, 0.1586], ["Al", 0.2381, 0.4956, 0.9389], ["Si", 0.353, 0.797, 0.8066], ["Al", 0.073, 0.1165, 0.7664], ["Al", 0.8004, 0.2176, 0.3763], ["Al", 0.4026, 0.0396, 0.2733], ["O", 0.6373, 0.4984, 0.8631], ["Al", 0.0071, 0.8442, 0.4842], ["Si", 0.2199, 0.0186, 0.4063], ["Al", 0.3142, 0.0711, 0.7811], ["O", 0.5615, 0.0453, 0.2692], ["O", 0.1329, 0.9304, 0.4702], ["O", 0.2081, 0.6451, 0.5904], ["N", 0.5215, 0.6701, 0.5191], ["Al", 0.1397, 0.9627, 0.1623], ["O", 0.2227, 0.4079, 0.0608], ["O", 0.986, 0.4548, 0.125], ["O", 0.0037, 0.2678, 0.0236], ["O", 0.3883, 0.5987, 0.12], ["Al", 0.8451, 0.0988, 0.7794], ["Si", 0.6489, 0.6178, 0.2462], ["O", 0.5936, 0.9035, 0.5455], ["N", 0.3529, 0.8108, 0.6524], ["N", 0.5948, 0.9076, 0.03], ["Al", 0.5626, 0.1878, 0.7821], ["Al", 0.4888, 0.5552, 0.8388], ["Al", 0.4477, 0.1724, 0.0268], ["Al", 0.0735, 0.7029, 0.2771], ["O", 0.823, 0.6784, 0.7603], ["Al", 0.6512, 0.7543, 0.5037], ["N", 0.7212, 0.204, 0.8428], ["O", 0.7871, 0.0053, 0.6735], ["N", 0.7663, 0.8892, 0.1832], ["O", 0.791, 0.0942, 0.2938], ["N", 0.3896, 0.9347, 0.8621], ["O", 0.3606, 0.9659, 0.4306], ["O", 0.7891, 0.3553, 0.6336], ["O", 0.1917, 0.1599, 0.4637], ["Si", 0.8968, 0.7047, 0.6459], ["Al", 0.0834, 0.9376, 0.8999], ["O", 0.166, 0.988, 0.7698], ["Al", 0.6789, 0.3799, 0.1807], ["Al", 0.0129, 0.4832, 0.7609], ["Al", 0.2056, 0.3375, 0.7064], ["O", 0.1465, 0.4474, 0.4318], ["N", 0.0093, 0.8049, 0.6385], ["O", 0.3529, 0.5536, 0.4491], ["O", 0.8002, 0.7394, 0.5438], ["Al", 0.6589, 0.0198, 0.1427], ["O", 0.0242, 0.8037, 0.9452], ["O", 0.059, 0.3689, 0.6487], ["N", 0.2122, 0.7533, 0.8184], ["N", 0.1944, 0.6051, 0.265], ["O", 0.1961, 0.6359, 0.0093], ["O", 0.401, 0.0495, 0.104], ["Al", 0.5748, 0.1786, 0.3559], ["O", 0.9525, 0.1692, 0.6841], ["N", 0.5409, 0.4217, 0.5044], ["N", 0.3316, 0.3279, 0.6096], ["Al", 0.0982, 0.3479, 0.1224], ["Al", 0.9055, 0.3976, 0.9907], ["O", 0.9259, 0.6882, 0.2239], ["O", 0.5987, 0.1645, 0.0568], ["Al", 0.3982, 0.4418, 0.101], ["O", 0.5596, 0.4398, 0.0987], ["O", 0.0387, 0.6974, 0.4268], ["N", 0.7506, 0.513, 0.2325], ["O", 0.3393, 0.4177, 0.2747], ["Si", 0.7047, 0.8135, 0.0678], ["Al", 0.3429, 0.9377, 0.0189], ["Al", 0.0911, 0.2848, 0.3986], ["O", 0.7921, 0.7841, 0.9655], ["Al", 0.8795, 0.6795, 0.9013], ["O", 0.1911, 0.9676, 0.0118], ["Al", 0.0881, 0.5786, 0.5177], ["Al", 0.2596, 0.6912, 0.1449], ["Al", 0.5471, 0.8713, 0.8834], ["N", 0.4657, 0.7152, 0.8833], ["N", 0.2402, 0.036, 0.2629], ["N", 0.6283, 0.679, 0.107], ["Al", 0.1695, 0.783, 0.6661], ["Al", 0.9547, 0.1164, 0.0327], ["O", 0.1533, 0.2834, 0.255], ["N", 0.0158, 0.5955, 0.8713], ["Al", 0.9306, 0.295, 0.5955], ["N", 0.9727, 0.059, 0.8812], ["N", 0.5683, 0.3281, 0.7067], ["O", 0.9159, 0.8868, 0.3647], ["Si", 0.5018, 0.548, 0.4401], ["O", 0.9701, 0.5713, 0.6211], ["Al", 0.6756, 0.5162, 0.0146], ["Si", 0.458, 0.4012, 0.6314], ["O", 0.3612, 0.8095, 0.1015], ["O", 0.4263, 0.5335, 0.694], ["Si", 0.72, 0.2117, 0.9938], ["Al", 0.3168, 0.2652, 0.2569], ["O", 0.5335, 0.5616, 0.3037], ["O", 0.3922, 0.4744, 0.9306], ["Al", 0.4252, 0.9353, 0.5717], ["Al", 0.653, 0.3247, 0.5646], ["Si", 0.1116, 0.6961, 0.9089], ["O", 0.8295, 0.5614, 0.0072], ["N", 0.9377, 0.2733, 0.4369], ["O", 0.1753, 0.4484, 0.8079], ["O", 0.3563, 0.0721, 0.6263], ["O", 0.6723, 0.2797, 0.2893], ["N", 0.7574, 0.3475, 0.0397]]}, "structure_after_r2scan": {"lattice_angstrom": [[11.256, 0.111, -0.095], [0.111, 11.505, -0.001], [-0.095, -0.001, 11.538]], "sites_fractional": [["O", 0.6327, 0.8586, 0.7628], ["Si", 0.2568, 0.5095, 0.3473], ["O", 0.678, 0.198, 0.4806], ["Al", 0.886, 0.991, 0.2438], ["O", 0.2028, 0.1992, 0.7756], ["O", 0.5671, 0.0672, 0.6963], ["O", 0.7972, 0.1091, 0.0555], ["O", 0.4299, 0.1676, 0.8705], ["Al", 0.4706, 0.7055, 0.0527], ["Al", 0.7294, 0.3718, 0.7841], ["O", 0.6918, 0.7223, 0.3437], ["O", 0.3922, 0.2808, 0.1208], ["O", 0.8869, 0.4024, 0.8344], ["N", 0.4159, 0.1888, 0.369], ["Si", 0.6561, 0.9591, 0.6719], ["O", 0.1409, 0.8055, 0.1892], ["Al", 0.3721, 0.6566, 0.587], ["N", 0.0038, 0.0343, 0.1574], ["Al", 0.8207, 0.7885, 0.2909], ["Al", 0.3409, 0.19, 0.521], ["Al", 0.881, 0.5585, 0.1575], ["Al", 0.2333, 0.4976, 0.9381], ["Si", 0.3521, 0.7968, 0.8067], ["Al", 0.0723, 0.1187, 0.7704], ["Al", 0.8048, 0.2174, 0.3794], ["Al", 0.403, 0.0424, 0.2681], ["O", 0.6356, 0.4947, 0.8626], ["Al", 0.0088, 0.8431, 0.4828], ["Si", 0.2217, 0.0148, 0.4044], ["Al", 0.3137, 0.0697, 0.7812], ["O", 0.5637, 0.0474, 0.2622], ["O", 0.1324, 0.9311, 0.4679], ["O", 0.2085, 0.6417, 0.5931], ["N", 0.5228, 0.6698, 0.5199], ["Al", 0.1403, 0.958, 0.1615], ["O", 0.2233, 0.4112, 0.0602], ["O", 0.9867, 0.4536, 0.1249], ["O", 0.0072, 0.2668, 0.0267], ["O", 0.3875, 0.5977, 0.1202], ["Al", 0.844, 0.1014, 0.781], ["Si", 0.6483, 0.619, 0.2469], ["O", 0.5921, 0.904, 0.549], ["N", 0.351, 0.8092, 0.6536], ["N", 0.5945, 0.9117, 0.0262], ["Al", 0.5609, 0.189, 0.783], ["Al", 0.4858, 0.5541, 0.8376], ["Al", 0.443, 0.1749, 0.0252], ["Al", 0.072, 0.7038, 0.2775], ["O", 0.8228, 0.6832, 0.7586], ["Al", 0.6498, 0.7561, 0.5023], ["N", 0.7214, 0.2069, 0.8453], ["O", 0.7891, 0.0031, 0.6793], ["N", 0.7653, 0.8918, 0.1818], ["O", 0.7957, 0.092, 0.305], ["N", 0.3889, 0.9329, 0.8618], ["O", 0.3629, 0.9665, 0.4354], ["O", 0.7892, 0.3554, 0.6344], ["O", 0.1932, 0.1577, 0.4591], ["Si", 0.8977, 0.707, 0.6458], ["Al", 0.0823, 0.9391, 0.9004], ["O", 0.1651, 0.9904, 0.7747], ["Al", 0.6811, 0.3811, 0.1838], ["Al", 0.0121, 0.4827, 0.7612], ["Al", 0.2062, 0.3359, 0.7063], ["O", 0.1473, 0.4495, 0.4304], ["N", 0.0102, 0.8044, 0.6354], ["O", 0.3522, 0.5583, 0.4479], ["O", 0.7999, 0.7409, 0.5429], ["Al", 0.6569, 0.0212, 0.1344], ["O", 0.0203, 0.8065, 0.9383], ["O", 0.0576, 0.3691, 0.6492], ["N", 0.2115, 0.7512, 0.8172], ["N", 0.1924, 0.6037, 0.2607], ["O", 0.1949, 0.6385, 0.0079], ["O", 0.3976, 0.0533, 0.1007], ["Al", 0.5806, 0.1747, 0.3533], ["O", 0.95, 0.1704, 0.6859], ["N", 0.5392, 0.4227, 0.5055], ["N", 0.3305, 0.325, 0.6068], ["Al", 0.102, 0.3482, 0.1236], ["Al", 0.9065, 0.3975, 0.9912], ["O", 0.9228, 0.6884, 0.2227], ["O", 0.5964, 0.1677, 0.0529], ["Al", 0.3969, 0.4431, 0.0992], ["O", 0.5599, 0.4408, 0.0989], ["O", 0.0411, 0.6963, 0.4263], ["N", 0.7521, 0.5138, 0.2322], ["O", 0.344, 0.4215, 0.2772], ["Si", 0.7023, 0.8141, 0.0695], ["Al", 0.346, 0.9371, 0.0185], ["Al", 0.095, 0.2851, 0.3983], ["O", 0.7878, 0.7796, 0.968], ["Al", 0.8756, 0.6775, 0.9005], ["O", 0.1907, 0.9635, 0.0128], ["Al", 0.0878, 0.5776, 0.5189], ["Al", 0.2572, 0.6913, 0.1442], ["Al", 0.5486, 0.8684, 0.8829], ["N", 0.4666, 0.7138, 0.8833], ["N", 0.242, 0.026, 0.2628], ["N", 0.6265, 0.6826, 0.1105], ["Al", 0.1701, 0.7783, 0.6656], ["Al", 0.9564, 0.117, 0.0354], ["O", 0.1588, 0.2849, 0.2563], ["N", 0.0161, 0.5947, 0.8718], ["Al", 0.9316, 0.2944, 0.595], ["N", 0.9719, 0.063, 0.8839], ["N", 0.5679, 0.3271, 0.7057], ["O", 0.9169, 0.8839, 0.3624], ["Si", 0.503, 0.5494, 0.4406], ["O", 0.97, 0.5728, 0.6223], ["Al", 0.6765, 0.5078, 0.0126], ["Si", 0.4556, 0.4009, 0.6293], ["O", 0.3611, 0.808, 0.0992], ["O", 0.4246, 0.5323, 0.693], ["Si", 0.7194, 0.2141, 0.9947], ["Al", 0.325, 0.2725, 0.26], ["O", 0.535, 0.5628, 0.3061], ["O", 0.3906, 0.4768, 0.9302], ["Al", 0.4225, 0.9329, 0.5751], ["Al", 0.6524, 0.3234, 0.5647], ["Si", 0.1097, 0.6985, 0.9064], ["O", 0.8284, 0.5593, 0.0064], ["N", 0.9411, 0.2761, 0.4383], ["O", 0.1756, 0.4464, 0.8069], ["O", 0.355, 0.07, 0.6287], ["O", 0.6749, 0.2787, 0.2883], ["N", 0.7579, 0.3482, 0.0415]]}, "run_times": ["r²SCAN and HSE06 on the channel's crystal in our DFT code (8 atoms): 8 s on 16 vCPUs (Intel Xeon).", "melt and quench of the insulator on the channel with PET-MAD, 10 runs (298 atoms): 850 to 2,720 s each on 16 vCPUs (AMD EPYC, Intel Xeon).", "r²SCAN relaxation of the stack in our DFT code, 10 runs (394 atoms): 168 to 288 s each on 16 vCPUs (Intel Xeon).", "melt, quench and vibrations of the glass with PET-MAD, on its energy's gradient, 6 runs (127 atoms): 3,241 to 4,919 s each on 4 vCPUs (AMD EPYC, Intel Xeon).", "r²SCAN relaxation of the glass in our DFT code, 6 runs (127 atoms): 77 to 167 s each on 16 vCPUs (AMD EPYC).", "levels of the glass in our DFT code, once with HSE06 and twice with dielectric-dependent PBE0, 6 runs (127 atoms): 122 to 222 s each on 16 vCPUs (AMD EPYC, Intel Xeon)."]}